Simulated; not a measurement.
{"formula": "Rb3FeS3", "space_group": "Cmce", "property": "magnetic ordering temperature, exchange couplings and magnons", "method": {"name": "r²SCAN linear response, with a classical Monte Carlo", "program": "The DFT code and UppASD 6.0.2", "known_error": "On insulators it came within a fifth of the measured ordering temperature for 10 of 16 in our first test, but within a quarter for only 3 of 11 in a second, where it gave 0.5 to 5 times the measured one."}, "notes": ["The spins are turned slightly, with all the electrons free to relax, and the energy is mapped on E = −Σ J e·e over pairs of unit vectors, so a positive J favours parallel spins.", "The response is on a k-mesh of 20 points, with 572 empty bands and a smearing of 0.05 eV.", "The Curie–Weiss temperature is much rougher than an ordering temperature, and can have the wrong sign where couplings compete.", "A coupling's neighbours are the number of such pairs that an atom of its first site has, on average.", "With the same couplings, quantum spins S would have mean-field and Curie–Weiss temperatures (S + 1)/S times as large as these classical ones.", "For Cr, Mn, Fe and Ni, r²SCAN's couplings are about 1.1 to 1.7 times too strong (judging by Alaei et al., arXiv:2504.15764). Classical spins order too low, which partly hides that in the temperature.", "An element's sites are numbered as they come in the structure.", "The remaining notes are on the crystal's structure and ground state.", "Without a U, the gap in r²SCAN+rVV10 of a compound with moments on an open d shell can be several times too narrow.", "r²SCAN+rVV10 can choose the wrong magnetic order, or give one to a crystal that really has none."], "structure": {"cell": {"a": 18.753, "b": 6.902, "c": 12.905}, "sites": [["Rb", "8f", 0, 0.1318, 0.1835], ["Rb", "16g", 0.1774, 0.1479, 0.8745], ["Fe", "8d", 0.4215, 0, 0], ["S", "8f", 0, 0.2199, 0.4326], ["S", "16g", 0.1465, 0.142, 0.6217]], "relaxed_in": "r²SCAN+rVV10", "starting_structure": "a calculated one from the Materials Project"}, "values": {"neel_temperature_K": null, "mean_field_temperature_K": null, "curie_weiss_temperature_K": -621, "model_keeps_the_order": true, "magnon_bandwidth_meV": null, "mean_spins_with_what_they_induce_μB": {"Fe": 4.72}, "chief_couplings": [{"pair": "Fe–Fe", "distance_Å": 2.94, "neighbours": 1, "spins": "opposed", "J_meV": -153.2}, {"pair": "Fe–Fe", "distance_Å": 6.9, "neighbours": 2, "spins": "parallel", "J_meV": -0.7}, {"pair": "Fe–Fe", "distance_Å": 7.32, "neighbours": 4, "spins": "opposed", "J_meV": -0.7}, {"pair": "Fe–Fe", "distance_Å": 9.11, "neighbours": 2, "spins": "opposed", "J_meV": -0.27}]}, "ground_state": {"method": "r²SCAN+rVV10", "program": "dft", "energy_above_hull_meV_per_atom": 0, "magnetic_order": "antiferromagnetic"}, "notes_on_the_results": {"notes": ["In this calculation it is an insulator. The moment on S2 (0.15 μB) counts as induced, and not as a spin.", "All of one atom's couplings add up to: Fe +156 meV. In such a sum each counts as positive where it favours this order. The model fades them out between 7 and 14 Å, and each sum is of the faded ones, though the chief couplings are given whole. In the model, parallel spins lie 158 meV per spin above this order, with the structure held.", "In the model this order is stable against every small turn, so no spiral, canting or other order lies lower.", "In a classical Monte Carlo (UppASD) it is disordered even at a twenty-fifth of the 603 K of mean field, so no ordering temperature or magnons are given. Its couplings of over a twentieth of the strongest join the spins only into small groups."]}, "run_times": {"this_property": ["r²SCAN single point (56 atoms, 12 k-points, spin-polarised, light settings): 31 s on 16 vCPUs (AMD EPYC).", "r²SCAN single point with exchange couplings (56 atoms, 20 k-points, spin-polarised): 20 min on 32 vCPUs (AMD EPYC).", "UppASD, classical Heisenberg Monte Carlo temperature scan with the model's ground state and spin waves (8 spins and 244 couplings per cell, supercells of some thousands of spins): 10 s on 16 vCPUs (AMD EPYC).", "Together these used 11 vCPU-hours."]}}